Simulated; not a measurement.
{"material": "amorphous Si₈₅B₈Zr₇ oxynitride with 37% N", "family": "silicate glasses and oxynitrides", "design": {"base": "Si", "second": "B", "second_percent": 8, "third": "Zr", "third_percent": 7, "fourth": null, "fourth_percent": 0, "nitrogen": 37}, "nominal_atomic_percent": {"B": 3.01, "N": 23.06, "O": 39.26, "Si": 32.03, "Zr": 2.64}, "method": "One cell of this glass, which learned potentials quenched from the melt and DFT then relaxed. One cell's values scatter about the glass's. Springs kept the hot anions from pairing. So fast a quench leaves more disorder than a real glass has, and the composition may really crystallise or unmix. VASP then calculated the cells in r²SCAN+rVV10 at one k-point, without spin. A cell counts as relaxed if no force is over 0.15 eV/Å. A learned potential proposes how the ions follow a strain or a field, and directions in which it slides are pinned. That can leave one cell's modulus a fifth too high. The moduli are Voigt's averages, an upper bound. Neighbours are counted within 1.32 times the cation's usual distance to its three nearest anions, and their means are over the cations. The mean bond length averages each kind of bond's median. The formation energy is from the elements' crystals and molecules, whose runs had their own cutoff and k-meshes, with no correction. The electrons' responses are plain r²SCAN's. The spectrum is of independent electrons on a finer mesh, with the empty bands raised by HSE06's shift. Tauc's line is fitted where α is 30,000 to 200,000 per cm, and no gap is given where it ends well below the cells' lowest transitions. The index is at 633 nm, from ε∞ in a finite field, with that spectrum's dispersion.", "check_against_measurements": {"summary": "Against measurements on dense films and bulk glasses of oxides and oxynitrides, this method's mean error, and its root-mean-square error in a change, were: density 1% low and 5% (45 cases); Young's modulus 18% low and 21% (29 cases); index 1% high and 3% (34 cases); dielectric constant κ 3% low and 37% (76 cases); Tauc gap 13% low and 23% (31 cases, and 1 with no value). Over amorphous materials of all sorts, they were 1% high and 2% for 50 bond lengths, and 1% high and 13% for 53 coordination numbers. No formation energy or thermal conductivity was compared.", "properties": {"density": {"bar": "met", "least_change_taken_as_resolved": "12%"}, "Young's modulus": {"bar": "missed, with an error in a change of 21% (23% among films), against a bar of 11% and 64% for predicting no change", "least_change_taken_as_resolved": "26%"}, "refractive index": {"bar": "missed, with an error in a change of 4.1% among films, against a bar of 3.5% and 19% for predicting no change", "least_change_taken_as_resolved": "7%"}, "dielectric constant κ": {"bar": "missed, with an error in a change of 37% (45% among films), against a bar of 15% and 90% for predicting no change", "least_change_taken_as_resolved": "57%"}, "Tauc gap": {"bar": "missed, with an error in a change of 23%, against a bar of 9% and 39% for predicting no change", "least_change_taken_as_resolved": "26%"}, "mean bond length": {"bar": "missed, with an error in a change of 2.7% among films, against a bar of 2% and 22% for predicting no change", "least_change_taken_as_resolved": "4%"}, "mean coordination number": {"bar": "missed, with an error in a change of 13% (15% among films), against a bar of 10% and 69% for predicting no change", "least_change_taken_as_resolved": "17%"}}}, "caution": "Some of these results are doubtful; see the notes after them.", "atoms_in_the_cell": {"B": 3, "N": 23, "O": 40, "Si": 32, "Zr": 3}, "density_g_per_cm3": 2.867, "youngs_modulus_gpa": 107.201, "mean_coordination": 4.0, "mean_bond_length_angstrom": 1.699, "formation_energy_ev_per_atom": -2.202, "static_dielectric_constant": 6.667, "refractive_index": 1.757, "bulk_modulus_gpa": 76.034, "shear_modulus_gpa": 42.371, "electronic_dielectric_constant": 3.017, "hse06_gap_between_levels_at_gamma_ev": 4.353, "failures": [], "structure_from_the_learned_potential": {"cubic_cell_side_angstrom": 10.809, "positions_angstrom": {"B": [[9.324, 0.373, 3.082], [4.199, 6.445, 4.658], [7.056, 3.866, 2.527]], "N": [[10.768, 8.799, 7.861], [2.836, 7.096, 1.506], [4.437, 6.121, 6.004], [8.409, 1.293, 3.7], [4.689, 0.825, 7.392], [6.872, 2.567, 1.847], [4.742, 8.74, 7.422], [5.971, 7.197, 2.257], [8.765, 0.488, 10.239], [0.468, 6.587, 10.525], [10.578, 0.527, 3.813], [7.694, 9.312, 8.355], [3.844, 10.173, 5.272], [2.059, 9.323, 3.084], [7.408, 3.361, 9.845], [2.497, 3.505, 0.102], [2.051, 9.28, 10.676], [6.866, 3.682, 3.928], [4.848, 2.746, 0.118], [1.001, 4.722, 1.953], [2.313, 10.08, 7.959], [4.132, 7.733, 3.932], [9.933, 2.57, 8.545]], "O": [[0.631, 0.637, 9.739], [9.688, 8.813, 0.015], [4.388, 5.46, 3.693], [3.823, 3.23, 5.933], [3.176, 0.921, 10.017], [6.587, 6.989, 7.703], [4.568, 5.193, 1.196], [5.667, 8.236, 9.911], [2.582, 7.921, 5.93], [9.628, 2.494, 5.935], [3.677, 3.108, 8.46], [8.353, 6.693, 0.502], [2.242, 1.854, 4.466], [5.766, 1.318, 4.397], [0.185, 7.287, 2.096], [3.878, 0.588, 2.854], [5.915, 9.736, 3.549], [9.281, 10.399, 2.002], [6.661, 7.545, 4.969], [8.486, 7.13, 3.035], [10.521, 5.914, 4.18], [6.077, 10.798, 9.952], [8.765, 7.626, 6.447], [2.902, 6.882, 8.281], [4.404, 9.41, 1.103], [1.316, 2.786, 6.76], [10.287, 8.688, 4.075], [10.537, 2.637, 0.36], [7.202, 9.443, 0.899], [3.691, 3.159, 2.628], [7.421, 5.231, 6.149], [1.728, 4.403, 4.681], [7.519, 1.229, 7.932], [9.208, 7.05, 8.942], [7.392, 4.946, 1.834], [10.365, 3.294, 3.629], [5.96, 3.245, 7.045], [1.563, 1.881, 1.963], [10.797, 0.511, 6.977], [1.27, 9.825, 5.427]], "Si": [[10.053, 7.258, 3.394], [9.125, 8.308, 7.893], [0.497, 4.61, 3.619], [5.824, 8.135, 3.707], [6.157, 8.406, 8.357], [2.924, 8.881, 4.611], [4.545, 2.403, 7.273], [8.718, 9.986, 0.56], [3.495, 2.491, 9.922], [7.363, 6.841, 6.273], [5.744, 9.486, 0.139], [1.1, 3.187, 1.043], [10.13, 1.601, 9.939], [7.521, 6.545, 1.868], [10.69, 2.099, 7.143], [0.852, 9.969, 7.033], [2.807, 8.871, 1.381], [0.606, 9.865, 3.925], [2.047, 10.656, 9.643], [3.901, 3.747, 1.125], [3.942, 10.242, 7.044], [6.913, 2.023, 3.502], [1.223, 6.344, 1.26], [7.514, 0.093, 9.051], [4.83, 0.04, 4.083], [3.739, 7.357, 6.976], [9.64, 7.206, 10.5], [9.819, 1.979, 4.396], [6.499, 2.778, 0.227], [2.251, 3.105, 5.488], [4.347, 6.445, 2.236], [2.832, 1.811, 2.957]], "Zr": [[7.916, 3.154, 8.016], [5.664, 4.445, 5.429], [1.443, 7.864, 9.166]]}}, "structure_relaxed_by_dft": {"cubic_cell_side_angstrom": 10.787, "positions_angstrom": {"B": [[9.297, 0.378, 3.09], [4.166, 6.431, 4.654], [7.055, 3.869, 2.509]], "N": [[10.747, 8.814, 7.811], [2.82, 7.077, 1.507], [4.415, 6.098, 6.001], [8.375, 1.29, 3.719], [4.728, 0.809, 7.391], [6.866, 2.551, 1.842], [4.73, 8.708, 7.423], [5.947, 7.182, 2.252], [8.742, 0.496, 10.216], [0.45, 6.549, 10.525], [10.548, 0.533, 3.824], [7.682, 9.295, 8.325], [3.843, 10.157, 5.274], [2.053, 9.309, 3.068], [7.409, 3.38, 9.827], [2.489, 3.486, 0.104], [2.033, 9.225, 10.622], [6.847, 3.698, 3.909], [4.848, 2.734, 0.104], [0.998, 4.707, 1.965], [2.315, 10.08, 7.929], [4.115, 7.72, 3.93], [9.932, 2.58, 8.542]], "O": [[0.624, 0.627, 9.72], [9.664, 8.797, 0.016], [4.348, 5.443, 3.69], [3.825, 3.197, 5.911], [3.172, 0.896, 10.005], [6.594, 6.96, 7.699], [4.565, 5.178, 1.193], [5.685, 8.207, 9.903], [2.573, 7.903, 5.93], [9.611, 2.525, 5.932], [3.659, 3.083, 8.433], [8.284, 6.705, 0.453], [2.23, 1.844, 4.455], [5.74, 1.342, 4.414], [0.191, 7.277, 2.107], [3.883, 0.573, 2.85], [5.919, 9.719, 3.565], [9.284, 10.381, 2.005], [6.642, 7.499, 4.959], [8.466, 7.13, 2.999], [10.48, 5.909, 4.187], [6.068, 10.776, 9.917], [8.758, 7.601, 6.418], [2.871, 6.862, 8.286], [4.387, 9.388, 1.089], [1.33, 2.783, 6.759], [10.257, 8.686, 4.078], [10.506, 2.628, 0.379], [7.184, 9.449, 0.916], [3.694, 3.143, 2.622], [7.426, 5.195, 6.155], [1.717, 4.4, 4.683], [7.526, 1.244, 7.895], [9.258, 7.051, 8.899], [7.401, 4.937, 1.804], [10.332, 3.287, 3.614], [5.947, 3.245, 7.043], [1.56, 1.859, 1.958], [10.779, 0.53, 6.927], [1.297, 9.811, 5.397]], "Si": [[10.023, 7.256, 3.395], [9.114, 8.315, 7.852], [0.482, 4.605, 3.621], [5.81, 8.114, 3.703], [6.15, 8.38, 8.341], [2.904, 8.874, 4.609], [4.547, 2.386, 7.258], [8.703, 9.983, 0.568], [3.486, 2.469, 9.902], [7.359, 6.808, 6.263], [5.733, 9.473, 0.139], [1.096, 3.177, 1.052], [10.107, 1.604, 9.927], [7.486, 6.539, 1.841], [10.673, 2.114, 7.136], [0.867, 9.974, 6.998], [2.784, 8.851, 1.363], [0.605, 9.859, 3.901], [2.037, 10.618, 9.613], [3.901, 3.733, 1.116], [3.949, 10.222, 7.04], [6.888, 2.035, 3.502], [1.22, 6.321, 1.269], [7.503, 0.106, 9.014], [4.829, 0.046, 4.095], [3.725, 7.329, 6.981], [9.611, 7.187, 10.483], [9.784, 1.982, 4.399], [6.499, 2.758, 0.22], [2.248, 3.096, 5.475], [4.326, 6.434, 2.228], [2.834, 1.794, 2.947]], "Zr": [[7.909, 3.179, 7.999], [5.649, 4.434, 5.42], [1.363, 7.808, 9.128]]}}, "notes_on_the_results": {"known_limit": "Over the 6 cells of amorphous Si₈₅B₈Zr₇ oxynitride with 37% N, 3 of the 18 B atoms have only two neighbours. The learned potential's fast quench often leaves such atoms, so boron's coordination here, and the properties that depend on it, needn't be a real glass's."}, "run_times": ["melt and quench on the learned potential PET-MAD-S 1.6 (with VASP's single points, to correct its pressure), 6 runs (98 to 101 atoms): 6,243 to 6,964 s each on 4 vCPUs (AMD EPYC).", "r²SCAN+rVV10 relaxation in VASP, 6 runs (98 to 101 atoms): 185 to 614 s each on 16 vCPUs (AMD EPYC, Intel Xeon).", "r²SCAN response to a field in VASP, 4 runs (98 to 101 atoms): 1,007 to 1,824 s each on 16 vCPUs (AMD EPYC, Intel Xeon).", "r²SCAN+rVV10 force constants in VASP, 4 runs (98 to 101 atoms): 478 to 560 s each on 16 vCPUs (AMD EPYC, Intel Xeon).", "r²SCAN+rVV10 elastic constants in VASP, 6 runs (98 to 101 atoms): 780 to 989 s each on 16 vCPUs (AMD EPYC, Intel Xeon).", "HSE06 levels in VASP, 4 runs (98 to 101 atoms): 125 to 198 s each on 16 vCPUs (AMD EPYC).", "r²SCAN optical spectrum in VASP, 4 runs (98 to 101 atoms): 435 to 600 s each on 16 vCPUs (AMD EPYC, Intel Xeon).", "r²SCAN response to a field in VASP (again, by damped steps, as the Born charges had missed their sum rule) (98 atoms): 3,623 s on 16 vCPUs (AMD EPYC)."]}